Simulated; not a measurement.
{"formula": "CuCoO2", "space_group": "R-3m", "property": "band gap under pressure", "method": {"name": "r²SCAN+U (U = 2.3 eV on Co), from cells of slightly less and more volume with the shape and atoms relaxed, at 0 K", "program": "dft", "known_error": "In our tests of r²SCAN on nine mostly stiff crystals without moments, the gap's dE/d ln V was on average 1.0 eV from the measured one and its dE/dP 7 meV per GPa, though a soft crystal's error per GPa can be many times that."}, "notes": ["The remaining notes are on the crystal's structure and ground state.", "r²SCAN+U puts Cu's and Ag's filled d levels too high, so such a compound's gap is typically 0.8 to 1.5 eV too narrow, and can close."], "caution": "The crystal's structure or ground state is in some doubt; see the notes after the results.", "structure": {"cell": {"a": 2.837, "c": 16.887}, "sites": [["Cu", "3a", 0, 0, 0], ["Co", "3b", 0, 0, 0.5], ["O", "6c", 0, 0, 0.1088]], "relaxed_in": "r²SCAN+U (U = 2.3 eV on Co)", "starting_structure": "a guess, made by putting other elements into another crystal's structure, and relaxing or resizing it with learned potentials"}, "values": {"gap_slope_with_pressure_meV_per_GPa": 7.6, "gap_slope_with_log_volume_eV": -1.48, "least_direct_gap_slope_with_log_volume_eV": -3.05, "hydrostatic_bulk_modulus_GPa": 194}, "ground_state": {"method": "r²SCAN+U", "program": "dft", "energy_above_hull_meV_per_atom": 0, "band_gap_eV": 1.33, "magnetic_order": "none"}, "notes_on_the_results": {"notes": ["With 2% less and more volume (steps of 0.02 in ln V), and the shape and atoms relaxed, the pressure changes by +4.05 and −3.72 GPa, which is a bulk modulus of 194 GPa. Each 1% of volume changes a by 0.44% and c by 0.13%.", "The r²SCAN+U gap changes by +29 meV when squeezed and by −30 meV when stretched, so dE/d ln V is −1.48 eV and dE/dP is 7.6 meV per GPa.", "The least direct gap changes by +61 meV when squeezed and by −61 meV when stretched, so its dE/d ln V is −3.05 eV and its dE/dP is 15.7 meV per GPa.", "The remaining notes are on the crystal's structure and ground state.", "The crystal's relaxation began in space group C2/m with 4 atoms in the primitive cell, and ended within 0.03 Å of the higher symmetry of space group R-3m.", "One compound that might be among its lowest competing phases, Cu₅Co₁₉O₃₂ (structure by analogy, space group R3m, with 56 atoms in its primitive cell), went uncalculated, so the energy above the hull may be too low."]}, "run_times": {"this_property": ["r²SCAN+U relaxation in a fixed cell, 5 runs (4 atoms, 1,323 k-points): from 10 s (1 step) to 13 s (3 steps) on 4 vCPUs (AMD EPYC), summing to 55 s.", "r²SCAN+U single point with band energies, 3 runs (4 atoms, 1,323 k-points, bands at 73 k-points): 7 to 8 s each on 4 vCPUs (AMD EPYC), summing to 23 s.", "Together these used 5.2 vCPU-minutes."]}}